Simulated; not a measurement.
{"formula": "InAs", "space_group": "F-43m", "property": "point defect", "of": {"defect": "Er on In's site"}, "method": {"name": "r²SCAN+rVV10 supercell at one k-point, searched from several starting structures in PBEsol, corrected for its size, and set against HSE06's band edges, with the energies of the states that are stable or nearly so from a larger supercell of 128 atoms, with the 4f electrons of Er held in the core, as many as Er³⁺ has", "program": "VASP 6.6.1, with our DFT code for the band edges and the permittivity, and pydefect 0.10.1 for the correction", "known_error": "This sort of defect wasn't checked systematically, but donors' levels deeper than 0.1 eV were 0.4 eV from measured ones on average, and anion vacancies' 0.6 eV; any level at which the 4f shell of Er gains or loses an electron is missing, and so is any charge that needs one; formation energies were 0.5 eV off for Schottky and Frenkel pairs, nearly all in halides, and a like calculation of neutral oxygen vacancies was 0.8 eV off; those tests had no larger supercell."}, "notes": ["Charges from +2 to −2 were calculated, in a supercell of 54 atoms whose images lie 12.9 Å apart. There, at one mean-value k-point, away from Γ, VASP relaxed 14 defect structures with PBEsol, and then, with r²SCAN+rVV10, the best at each charge that the defect held. A relaxation stops, often at its first step in the second functional, once it is predicted to gain under 4 meV more in the first or 8 meV in the second, and that gain is counted. One that runs out of steps may have up to 50 meV left. The size correction (after Kumagai and Oba) uses a static permittivity of 14.9, from our DFT code's perturbation theory with r²SCAN. That functional gives this crystal a direct gap of only 0.15 eV, so the permittivity is a rough one, from a coarse k-mesh that avoids the points of high symmetry.", "The 4f electrons of Er are held in the core, so any band edge, level or trapping that they would bring is left out.", "An electron that might trap itself beside it wasn't sought. Only the nearest neighbours are listed, so longer bonds may be left out."], "caution": "Some of these results are doubtful; see the notes after them.", "values": {"host_band_gap_eV": 0.43, "stable_charges": [0], "transition_levels": [], "formation_energy_with_fermi_level_at_valence_band_top_eV": {"0": 1.64}, "formation_energy_with_fermi_level_in_mid_gap_eV": 1.64, "growth_for_these_energies": {"favours_the_defect": "most", "chemical_potentials_from_elements_at_0_K_eV": {"Er": -2.91, "In": 0.0}, "in_equilibrium_with": ["solid ErAs from the Materials Project"]}}, "structure": {"cell": {"a": 6.082}, "sites": [["In", "4a", 0, 0, 0], ["As", "4c", 0.25, 0.25, 0.25]], "relaxed_in": "r²SCAN+rVV10", "starting_structure": "a measured one from the Crystallography Open Database"}, "ground_state": {"method": "r²SCAN+rVV10", "program": "our DFT code", "energy_above_hull_meV_per_atom": 0, "magnetic_order": "none"}, "notes_on_the_results": {"notes": ["Aligned by the mean electrostatic potential, HSE06's valence-band top lies 0.14 eV below r²SCAN+rVV10's, and its conduction-band bottom 0.16 eV above r²SCAN+rVV10's, whose gap is 0.13 eV with the supercell's settings. Unless it is said below, a deep level stays put while those edges move, so its depth changes by that edge's shift.", "With r²SCAN+rVV10, VASP also relaxed the states that are stable or nearly so in a larger supercell, of 128 atoms whose images lie 17.2 Å apart, and corrected them likewise. That changed their energies by 0.00 eV at 0. The results include those changes, while the structures and any other state's energy are the first cell's. Counting from the valence-band top, the first cell alone gave no level in the gap.", "The defect is neutral at every Fermi level, with no level in the gap.", "At a charge of 0, it has 4 As at 2.70 Å, where In had 4 As at 2.63 Å.", "With the Fermi level at the valence-band top, the formation energy is 3.01 eV at a charge of +2. By these runs that charge is never stable, and in a larger cell the defect may not keep it.", "The remaining notes are on the crystal's structure and ground state.", "In r²SCAN+rVV10, a gap as narrow as this crystal's is often half the real one, or less."]}, "run_times": {"this_property": ["Our DFT code, r²SCAN single point, 2 runs (2 atoms): 2 s (6×6×6 k-mesh) and 6 s (9×9×9 k-mesh) on 4 vCPUs (AMD EPYC 9R45).", "Our DFT code, r²SCAN single point with band energies, 4 runs (2 atoms, 7×7×7 k-mesh): from 3 s (bands at 2 k-points) to 5 s (bands at 4 k-points) on 4 vCPUs, summing to 16 s.", "Our DFT code, HSE06 single point with band energies, 2 runs (2 atoms, 7×7×7 k-mesh): 5 s (bands at 1 k-point) and 17 s (bands at 2 k-points) on 16 vCPUs (AMD EPYC).", "Our DFT code, r²SCAN DFPT permittivity and Born charges with their ground state (2 atoms, 5×5×5 k-mesh): 16 s on 4 vCPUs (Intel Xeon Platinum 8488C).", "Our DFT code, r²SCAN DFPT Γ-point phonons with their ground state (2 atoms, 5×5×5 k-mesh): 31 s on 4 vCPUs (Intel Xeon Platinum 8259CL).", "pydefect, finite-size charge corrections, 13 runs: 2 s each on 4 vCPUs, summing to 26 s.", "Its runs, timed or not, include those on the perfect crystal, and any on an element, but not those behind its hull of competing phases."]}}